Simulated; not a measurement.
{"formula": "Sc8P3Se4", "space_group": "C2/m", "property": "optical response and colour of a metal", "method": {"name": "r²SCAN", "program": "dft", "known_error": "In our tests on 21 metals, its reflectance near 633 nm missed the measured one by 4 percentage points in the median, but by 19 to 28 in copper, TiN and AuAl₂, and in an earlier test by 38 in VN."}, "notes": ["The spectrum is that of independent particles, without local fields or spin–orbit coupling. The free electrons' damping isn't calculated, but taken as 0.1 eV. The transitions between bands are smeared by 0.1 eV, and their lifetimes, which would smooth peaks and dips, are left out.", "A reflectance is a flat surface's at normal incidence, and the colour is that of its mirror reflection in daylight. They and ε are means over polarisations. The film is free-standing and has that mean ε, and the sunlight is AM1.5G. The sphere is far smaller than the wavelength, and a value for a range is a mean over photon energy. The dip is the lowest clear local minimum from 390 to 750 nm, and its place is only rough.", "The lowest plasmon is taken as the first energy at which ε₁ rises through zero with an ε₂ under 2, or under 5 if that zero is sharp. The strongest peak of energy loss can lie far higher. Over 8 eV ε₁ often grazes zero, so the plasmon can be many eV wide, and another zero could have counted. Its energy hasn't been tested against measurement."], "structure": {"cell": {"a": 10.675, "b": 10.697, "c": 7.55, "beta": 134.88}, "sites": [["Sc", "4g", 0, 0.2406, 0], ["Sc", "4h", 0, 0.2478, 0.5], ["Sc", "4i", 0.2389, 0, 0.4868], ["Sc", "4i", 0.2398, 0, 0.9974], ["P", "2a", 0, 0, 0], ["P", "4f", 0.25, 0.25, 0.5], ["Se", "2b", 0, 0.5, 0], ["Se", "2d", 0, 0.5, 0.5], ["Se", "4e", 0.25, 0.25, 0]], "relaxed_in": "r²SCAN", "starting_structure": "a calculated one from the Alexandria database"}, "values": {"unscreened_plasma_energy_of_free_electrons_eV": 2.83, "least_unscreened_plasma_energy_over_polarisations_eV": 2.61, "polarisation_of_plasmon_and_onset": "in the direction in which the crystal conducts best", "lowest_plasmon_eV": 18.08, "interband_onset_eV": null, "reflectance_percent": {"450 nm": 30, "550 nm": 30, "633 nm": 27, "650 nm": 29}, "permittivity_at_633_nm": {"ε1": 1.6, "ε2": 5.4}, "dip_in_reflectance": {"wavelength_nm": 610, "reflectance_percent": 26}, "interband_ε2": {"0.5 eV": 53, "0.75 eV": 30, "1 eV": 21, "1.25 eV": 13, "1.5 eV": 9.2, "2 eV": 5.3, "3 eV": 7.2, "5 eV": 8.0}, "colour_CIELAB": {"L*": 60, "a*": -1, "b*": -2, "C*": 2}, "sunlight_absorbed_by_an_opaque_piece_percent": 54, "daylight_through_a_10_nm_film_percent": 54, "width_of_hyperbolic_range_eV": 0.0, "absorption_of_a_small_sphere_in_water_um2_per_um3": {"400 to 700 nm": 19, "700 to 1350 nm": 13}, "mean_interband_ε2_from_800_to_2500_nm": 23}, "ground_state": {"method": "r²SCAN", "program": "dft", "energy_above_hull_meV_per_atom": 64, "magnetic_order": "none"}, "notes_on_the_results": {"notes": ["The free electrons' plasma energy is 2.83 eV (3.1 at 32° from a, 2.8 along b and 2.6 at 13° from c). The plasmon is given for light polarised in the direction in which the crystal conducts best. That polarisation's ε₁ first rises through zero at 1.83 eV, but with an ε₂ of 5.5 that is too damped to count as a plasmon. The lowest zero that is sharp, or has little loss, is the plasmon at 18.08 eV.", "Up to 8 eV, the mean ε₂ of the transitions between bands has local peaks of 8.3 at 3.4 eV and 8.2 at 5.3 eV. For light polarised in the direction in which the crystal conducts best, the ε₂ of the transitions between bands is already over 1 at 0.3 eV, the lowest energy that is looked at, so no onset is given. A clear window, in which it stays under 1 just above the plasmon, is looked for only where the plasmon lies under 5 eV.", "At 633 nm, depending on the polarisation, the reflectance runs from 24 to 30%, a contrast of 5 points by the unrounded values.", "Between 0.5 and 5 eV, a small sphere of it in water absorbs with its most prominent peak at 1.76 eV, where its cross-section for each volume is 26 μm² per μm³ and ε is −1.3 + 6.3i for the polarisation that absorbs most. By 5 eV that cross-section has risen further, to 44. The sphere's plasmon needs ε₁ near −3.5 and a small ε₂.", "From 5.50 eV to 7.62 eV, ε₁ is negative for one polarisation and positive for another. But to count as hyperbolic it has to be larger in size than ε₂ in both, and no such range is 0.05 eV wide. Within that stretch it comes nearest at 6.14 eV, where ε is −0.63 + 5.8i at 6° from a and 0.63 + 5.8i nearly perpendicular to the ab plane."]}, "run_times": {"this_property": ["r²SCAN single point with independent-particle optics (15 atoms, 192 k-points, 96-point k-mesh for the optics, 213 bands, k·p interpolation between the k-points): 55 s on 16 vCPUs (AMD EPYC)."]}}